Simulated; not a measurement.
{"material": "amorphous As₃₁Si₁₁Se₃₁S₂₇", "family": "infrared chalcogenide glasses", "design": {"base": "As", "second": "Si", "second_percent": 11, "third": "Se", "third_percent": 31, "fourth": "S", "fourth_percent": 27}, "nominal_atomic_percent": {"As": 31.0, "S": 27.0, "Se": 31.0, "Si": 11.0}, "method": "One cell of this glass, which learned potentials quenched from the melt and DFT then relaxed. One cell's values scatter about the glass's. The melts were cooled under a load, which was chosen to bring six trial glasses near their measured densities. So fast a quench leaves more disorder than a real glass has, and the composition may really crystallise or unmix. VASP then calculated the cells in r²SCAN+rVV10 at one k-point, without spin. A cell counts as relaxed if no force is over 0.15 eV/Å. A learned potential proposes how the ions follow a strain or a field, and directions in which it slides are pinned. That can leave one cell's modulus a fifth too high. The moduli are Voigt's averages, an upper bound. Neighbours are counted within 0.4 Å of the sum of their covalent radii but not across four-membered rings, and their means are over the atoms. The mean bond length averages each kind of bond's median. The formation energy is from the elements' crystals and molecules, whose runs had their own cutoff and k-meshes, with no correction. The electrons' responses are plain r²SCAN's. The spectrum is of independent electrons on a finer mesh, with the empty bands raised by HSE06's shift. Tauc's line is fitted where α is 100,000 to 400,000 per cm. The index is at 1550 nm, from that spectrum alone. The index leaves out the defects' absorption, below the Tauc gap or under 0.25 eV in r²SCAN. A nearly gapless cell's index can be a fifth from the others'.", "check_against_measurements": {"summary": "Against measurements on chalcogenide films and glasses, this method's mean error, and its root-mean-square error in a change, were: density 3% low and 4% (32 cases, and 1 with no value); Young's modulus 14% low and 20% (32 cases); index 7% high and 11% (18 cases); dielectric constant κ 4% high and 24% (8 cases, and 2 with no value); Tauc gap 22% low and 29% (27 cases). Over amorphous materials of all sorts, they were 1% high and 2% for 50 bond lengths, and 1% high and 13% for 53 coordination numbers. Between like materials the Tauc gap did no better than predicting no change. There were too few cases to judge dielectric constant κ. No formation energy or thermal conductivity was compared.", "properties": {"density": {"bar": "met", "least_change_taken_as_resolved": "10%"}, "Young's modulus": {"bar": "missed, with an error in a change of 20%, against a bar of 13% and 44% for predicting no change", "least_change_taken_as_resolved": "22%"}, "refractive index": {"bar": "missed, with an error in a change of 11%, against a bar of 3.5% and 22% for predicting no change", "least_change_taken_as_resolved": "13%"}, "mean bond length": {"bar": "missed, with an error in a change of 2.7% among films, against a bar of 2% and 22% for predicting no change", "least_change_taken_as_resolved": "4%"}, "mean coordination number": {"bar": "missed, with an error in a change of 13% (15% among films), against a bar of 10% and 69% for predicting no change", "least_change_taken_as_resolved": "17%"}}, "failed": {"Tauc gap, between like materials": "an error in a change of 29%, against a bar of 9% and 24% for predicting no change"}}, "atoms_in_the_cell": {"As": 32, "S": 28, "Se": 32, "Si": 11}, "density_g_per_cm3": 3.536, "youngs_modulus_gpa": 14.757, "mean_coordination": 2.524, "mean_bond_length_angstrom": 2.323, "formation_energy_ev_per_atom": -0.203, "static_dielectric_constant": 9.32, "refractive_index": 2.526, "tauc_gap_ev": 1.616, "bulk_modulus_gpa": 12.019, "shear_modulus_gpa": 5.696, "electronic_dielectric_constant": 6.223, "hse06_gap_between_levels_at_gamma_ev": 1.368, "failures": [], "structure_from_the_learned_potential": {"cubic_cell_side_angstrom": 14.273, "positions_angstrom": {"As": [[12.882, 13.403, 10.434], [12.484, 3.453, 2.021], [9.908, 9.381, 3.183], [10.298, 11.462, 0.245], [4.944, 3.068, 11.137], [13.21, 6.895, 13.251], [12.119, 14.221, 0.311], [1.115, 6.486, 9.241], [13.649, 7.35, 6.014], [4.17, 9.935, 10.695], [3.071, 1.433, 13.696], [8.376, 3.726, 13.64], [8.805, 2.701, 6.145], [8.956, 7.964, 5.006], [11.388, 6.71, 6.899], [5.635, 13.304, 3.359], [3.006, 1.857, 2.161], [5.52, 11.347, 5.889], [10.619, 4.905, 13.835], [2.509, 5.608, 0.518], [6.839, 2.664, 2.624], [4.433, 8.304, 1.07], [4.51, 12.093, 12.994], [10.346, 8.924, 6.83], [9.776, 8.416, 10.424], [9.109, 6.888, 13.686], [12.21, 5.335, 9.969], [3.882, 2.043, 4.688], [3.187, 12.266, 5.371], [3.031, 10.433, 1.593], [8.276, 4.176, 4.091], [13.431, 10.577, 12.898]], "S": [[2.607, 11.228, 13.804], [10.367, 6.193, 4.924], [6.71, 0.066, 8.178], [7.098, 2.553, 10.695], [6.668, 12.195, 1.642], [13.874, 9.203, 7.394], [2.213, 3.517, 5.048], [2.128, 11.632, 7.318], [10.724, 13.986, 5.715], [10.886, 5.063, 1.797], [1.425, 2.722, 12.937], [13.867, 4.993, 8.441], [13.471, 4.338, 3.88], [8.877, 11.181, 4.166], [2.005, 9.081, 4.874], [0.436, 0.521, 10.489], [3.597, 12.137, 10.923], [5.78, 6.333, 8.506], [2.439, 6.371, 7.347], [8.084, 9.026, 1.763], [10.995, 3.195, 6.424], [13.821, 1.438, 5.897], [12.946, 13.231, 8.146], [4.232, 0.948, 10.636], [9.511, 12.07, 8.277], [8.325, 4.209, 7.761], [10.746, 13.207, 13.119], [14.082, 11.457, 4.653]], "Se": [[11.235, 9.592, 13.205], [8.648, 8.113, 8.308], [2.771, 5.148, 10.453], [8.694, 6.452, 11.323], [7.271, 5.62, 0.377], [6.337, 5.321, 4.96], [12.16, 1.952, 12.765], [7.162, 0.745, 4.018], [12.869, 8.159, 3.867], [0.111, 6.033, 0.892], [10.097, 0.986, 9.22], [13.874, 5.163, 11.732], [4.658, 3.322, 7.695], [3.347, 0.27, 6.229], [4.013, 13.997, 1.73], [5.223, 9.402, 7.262], [7.525, 13.326, 11.273], [0.41, 8.583, 12.353], [11.997, 11.979, 1.763], [4.867, 2.992, 13.593], [3.448, 7.357, 13.396], [0.726, 1.232, 2.576], [12.069, 7.761, 9.954], [13.666, 11.122, 10.555], [3.348, 6.691, 2.507], [11.155, 1.659, 3.135], [8.47, 1.989, 0.993], [5.682, 9.972, 12.586], [5.478, 9.752, 4.05], [0.114, 13.661, 13.857], [0.819, 9.529, 1.468], [6.1, 10.073, 9.319]], "Si": [[3.883, 5.332, 8.502], [11.772, 1.559, 5.314], [6.384, 4.765, 7.174], [0.41, 2.64, 4.348], [7.259, 10.587, 2.915], [6.284, 0.652, 10.196], [0.884, 10.381, 6.181], [0.32, 9.629, 3.647], [14.23, 1.19, 12.468], [10.92, 13.659, 7.812], [8.468, 13.655, 9.22]]}}, "structure_relaxed_by_dft": {"cubic_cell_side_angstrom": 14.227, "positions_angstrom": {"As": [[12.847, 13.365, 10.245], [12.609, 3.776, 1.955], [9.747, 9.47, 3.1], [10.114, 11.577, 0.166], [4.734, 2.871, 11.606], [13.157, 6.992, 13.188], [12.06, 0.041, 0.217], [1.161, 6.424, 9.176], [13.593, 7.347, 5.972], [4.142, 9.808, 10.851], [2.926, 0.838, 13.761], [8.796, 3.098, 13.388], [8.981, 2.661, 6.021], [8.917, 8.009, 4.966], [11.336, 6.705, 6.874], [5.581, 13.269, 3.563], [2.784, 2.105, 1.635], [5.499, 11.248, 6.156], [10.654, 4.857, 13.759], [2.444, 5.705, 0.658], [7.082, 2.444, 2.555], [4.378, 8.457, 1.203], [4.547, 12.136, 12.955], [10.343, 8.962, 6.791], [9.63, 8.221, 10.389], [8.757, 6.483, 13.485], [12.258, 5.248, 10.078], [4.013, 1.773, 5.143], [3.158, 12.277, 5.766], [2.975, 10.614, 1.638], [8.454, 4.071, 3.941], [13.207, 10.644, 12.834]], "S": [[2.611, 11.281, 13.735], [10.305, 6.212, 4.89], [6.761, 0.362, 8.046], [6.774, 2.868, 10.61], [6.282, 12.224, 1.68], [13.779, 9.093, 7.493], [2.444, 3.412, 4.739], [2.079, 11.473, 7.605], [10.822, 14.002, 5.518], [10.875, 5.246, 1.759], [1.721, 2.491, 12.742], [13.822, 4.937, 8.447], [13.65, 4.501, 3.879], [8.689, 11.244, 4.124], [1.924, 9.125, 4.949], [0.55, 0.37, 10.319], [3.695, 12.054, 10.867], [5.797, 6.196, 8.256], [2.402, 6.28, 7.199], [7.859, 9.084, 1.757], [11.161, 3.238, 6.327], [13.971, 1.451, 5.755], [12.927, 13.148, 7.968], [4.142, 0.974, 10.454], [9.425, 12.191, 8.116], [8.33, 4.103, 7.636], [10.753, 13.211, 12.932], [13.985, 11.535, 4.897]], "Se": [[11.044, 9.587, 13.274], [8.583, 8.104, 8.205], [2.885, 5.112, 10.314], [8.648, 6.14, 11.079], [7.126, 4.754, 14.001], [6.36, 5.053, 4.72], [12.267, 2.05, 12.404], [7.273, 0.608, 4.086], [12.733, 8.323, 3.925], [0.045, 6.261, 0.969], [10.197, 1.12, 9.012], [14.013, 5.255, 11.761], [4.661, 3.201, 7.521], [3.262, 0.234, 6.835], [3.431, 0.161, 3.088], [5.071, 9.273, 7.442], [7.542, 13.59, 11.148], [0.394, 8.726, 12.424], [11.725, 12.241, 1.764], [5.19, 1.79, 13.738], [3.502, 7.377, 13.479], [0.577, 1.417, 2.29], [11.981, 7.673, 10.002], [13.506, 11.059, 10.474], [3.229, 6.828, 2.621], [11.335, 1.832, 3.016], [8.619, 1.502, 0.927], [5.71, 9.953, 12.728], [5.318, 9.796, 4.212], [0.108, 13.632, 13.727], [0.701, 9.841, 1.564], [6.088, 9.781, 9.487]], "Si": [[3.878, 5.259, 8.295], [11.913, 1.604, 5.189], [6.414, 4.623, 6.955], [0.521, 2.693, 4.212], [7.035, 10.617, 2.941], [6.219, 0.886, 10.043], [0.82, 10.343, 6.338], [0.26, 9.784, 3.759], [0.055, 1.158, 12.245], [10.922, 13.68, 7.628], [8.488, 13.836, 9.089]]}}, "run_times": ["melt and quench on a learned NEP in LAMMPS, and an anneal on PET-MAD-S 1.6, 6 runs (97 to 103 atoms): 1,059 to 1,401 s each on 4 vCPUs (AMD EPYC).", "r²SCAN+rVV10 relaxation in VASP, 6 runs (97 to 103 atoms): 317 to 2,532 s each on 16 vCPUs (AMD EPYC).", "r²SCAN response to a field in VASP, 4 runs (97 to 103 atoms): 1,048 to 2,555 s each on 16 vCPUs (AMD EPYC, Intel Xeon).", "r²SCAN+rVV10 force constants in VASP, 4 runs (97 to 103 atoms): 320 to 762 s each on 16 vCPUs (AMD EPYC, Intel Xeon).", "r²SCAN+rVV10 elastic constants in VASP, 6 runs (97 to 103 atoms): 603 to 1,136 s each on 16 vCPUs (AMD EPYC, Intel Xeon).", "HSE06 levels in VASP, 4 runs (97 to 103 atoms): 208 to 248 s each on 16 vCPUs (AMD EPYC, Intel Xeon).", "r²SCAN optical spectrum in VASP, 4 runs (97 to 103 atoms): 401 to 836 s each on 16 vCPUs (AMD EPYC, Intel Xeon)."]}